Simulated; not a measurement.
{"material": "amorphous SiO₂/largely crystalline HfO₂ with an oxide layer of 75% Be and 25% Mg", "family": "dipole layers between amorphous silica and largely crystalline hafnia", "design": {"dopant": "Be", "codopant": "Mg", "share": 25}, "added_cations_1e14_per_cm2": {"Be": 5.44, "Mg": 1.81}, "method": "Learned potentials made this structure. NEP89 quenched the two films, and PET-MAD relaxed them, and then, with every mass set to 25 u, melted the middle of the stack at 5000 K, held it at 3200 K for 4.5 ps, cooled it to 1400 K in 9 ps and then to 100 K, and relaxed it. r²SCAN at 500 eV (PAW, Γ point, dipole correction) then relaxed it for up to 12 steps, towards 0.12 eV/Å. Atoms tagged 0 stayed where the potentials put them, and those tagged 2 moved as one body. The undoped stacks' and crystalline oxides' values were calculated beforehand in the DFT code, with the same PAW files. A threshold shift is the vacuum step of a blank, which is the same stack with a layer of HfO₂, less this stack's.", "check_against_measurements": "This method missed its check: for six elements, differences between mean shifts were 0.32 V off, where 0.25 was allowed and predicting no change gives 0.44. That supports a large change's direction, and not its size. The other quantities are unchecked. No measured shift was compared for Be.", "limits": "There is no silicon channel, gate metal or fixed charge, and the layer was put at the interface by hand. The potentials have no explicit long-range electrostatics. PET-MAD's energies favour large dipoles more than r²SCAN's do, so it probably exaggerates differences between layers. The slab's free faces can set its gap. The melt's height is fixed by an assumed volume for each oxide, which the added thickness mostly repeats.", "note": "This is one small glass. Its step scatters from glass to glass by 0.6 to 1.2 V, depending on the layer, so only the mean of many is a prediction. A state's shares are as the DFT code divides it among the atoms, and another division would give other shares.", "zero_of_the_shifts": "The blank only adds HfO₂ to HfO₂, which should shift nothing, yet its vacuum step lies 0.26 ± 0.05 V from that of the stack with no layer, for an unknown cause. So the zero of these shifts is unsure by about that much, and those from the blank were mostly more negative than the measured ones.", "threshold_shift_of_all_cells_V": {"mean": 0.016, "standard_error": 0.08, "cells": 127, "mean_from_the_stack_with_no_layer": 0.277}, "r2SCAN": {"vacuum_step_hafnia_less_silica_eV": -1.187, "slab_gap_eV": 4.321, "highest_filled_state_shares": {"O": 0.96, "Si": 0.0, "Hf": 0.04, "Be": 0.0, "Mg": 0.0}, "lowest_empty_state_shares": {"O": 0.4, "Si": 0.0, "Hf": 0.59, "Be": 0.0, "Mg": 0.0}, "threshold_shift_V": -0.736, "largest_force_left_eV_per_angstrom": 0.104, "dopants": {"Be": {"effective_coordination_number": 3.11, "oxygen_bond_angstrom": 1.575, "share_of_its_oxygens_on_Si": 0.61, "share_of_its_oxygens_on_Hf": 0.61}, "Mg": {"effective_coordination_number": 4.52, "oxygen_bond_angstrom": 2.052, "share_of_its_oxygens_on_Si": 0.3, "share_of_its_oxygens_on_Hf": 0.8}}, "Si_O_Si_bridges": 42, "oxygens_on_one_Si": 12, "O_O_bonds": 0}, "structure_from_the_learned_potentials": {"cell_angstrom": [10.5, 10.5, 28.0], "elements": "O O O O O Si O Si O O O O Si O Si O Si O Si O O O O Si O Si Si Si O Si O O O Si O Si Si O Si Si O O Si O O Si O Si O O O O O O O Si Si O O O O Si O O O O O O Si O O Si O O O O Hf O Hf Hf Hf Hf O O O O O O O Hf O O O O O O Hf O Hf Hf O O O O O O Hf O O O O Hf O Hf O O O Hf O Hf O O O O Hf O O O O O Hf Hf Hf O O Hf Hf O O Hf O Hf Hf Hf Be O Be Mg O O Be O O Be O O Be Be O Mg", "tags": "1110100010101001100111111110100100011111110100100011001110100000010000101121112222212122212111212212111121221121212122222211221222121111121121121111111111111111", "positions_angstrom": [[4.453, 1.678, 10.504], [2.495, 7.815, 10.086], [6.024, 5.482, 12.104], [7.817, 4.798, 8.157], [0.984, 4.072, 12.152], [1.522, 1.25, 6.406], [5.402, 3.393, 7.9], [4.64, 0.647, 6.537], [3.93, 8.943, 11.937], [2.52, 8.545, 5.586], [4.737, 4.78, 9.87], [1.077, 5.396, 6.887], [4.516, 0.366, 9.589], [9.558, 6.74, 8.118], [8.636, 4.002, 7.0], [9.479, 1.285, 9.82], [2.091, 6.784, 11.207], [3.071, 0.876, 6.292], [10.462, 2.067, 8.759], [4.854, 9.211, 14.33], [1.231, 7.555, 12.35], [7.3, 6.308, 9.931], [6.256, 2.575, 12.254], [0.443, 4.44, 10.564], [9.017, 2.823, 12.198], [1.327, 8.267, 13.801], [3.814, 9.837, 13.251], [1.106, 8.886, 6.303], [9.475, 5.027, 10.239], [4.436, 5.568, 5.905], [0.708, 10.421, 5.843], [0.762, 3.1, 9.771], [4.964, 9.688, 5.903], [10.241, 6.297, 6.698], [1.336, 2.779, 5.8], [5.372, 8.62, 11.188], [6.382, 5.516, 13.689], [8.442, 0.256, 12.201], [4.754, 2.121, 12.038], [9.385, 1.327, 11.492], [3.06, 5.822, 12.102], [9.202, 0.651, 14.854], [2.011, 4.146, 6.433], [0.382, 1.29, 12.144], [1.316, 8.785, 7.93], [4.153, 4.334, 8.384], [3.613, 3.254, 12.289], [5.995, 3.208, 6.376], [0.04, 7.7, 5.92], [4.352, 5.691, 7.526], [1.373, 5.696, 10.238], [10.395, 8.926, 14.112], [7.597, 3.036, 6.27], [9.241, 5.176, 6.031], [3.026, 10.224, 9.457], [2.586, 4.383, 12.695], [5.814, 5.88, 10.525], [9.753, 3.099, 7.742], [5.026, 7.266, 10.388], [5.626, 4.54, 5.511], [3.855, 8.33, 7.825], [4.02, 8.399, 6.195], [4.667, 7.1, 5.459], [5.421, 1.825, 5.771], [1.115, 1.322, 7.951], [5.61, 9.838, 10.166], [2.792, 3.655, 7.786], [5.012, 0.698, 8.121], [2.661, 8.774, 8.847], [3.067, 4.83, 5.391], [7.471, 4.299, 13.956], [8.626, 5.834, 9.086], [4.276, 0.871, 13.029], [8.475, 3.229, 16.577], [2.244, 2.086, 22.608], [0.516, 2.031, 17.107], [3.915, 4.572, 18.49], [5.713, 8.441, 18.869], [7.494, 8.483, 22.181], [2.242, 5.897, 21.086], [0.493, 8.484, 22.184], [0.494, 3.233, 22.183], [7.494, 7.01, 20.793], [0.736, 2.499, 14.33], [0.493, 9.735, 20.599], [7.518, 8.378, 17.128], [0.494, 1.762, 20.793], [5.744, 7.338, 22.607], [0.494, 4.485, 20.6], [5.819, 0.121, 15.475], [9.241, 9.777, 22.554], [1.929, 7.371, 14.996], [9.043, 0.449, 18.855], [1.867, 8.284, 18.081], [9.242, 2.086, 22.607], [9.722, 6.942, 16.112], [3.994, 8.483, 22.184], [7.492, 1.76, 20.793], [7.191, 9.916, 18.544], [5.743, 5.897, 21.085], [3.281, 4.996, 16.566], [3.24, 1.923, 16.071], [5.627, 0.636, 18.998], [6.702, 6.95, 14.336], [2.243, 7.336, 22.609], [2.536, 4.486, 14.301], [5.742, 0.648, 21.083], [9.243, 7.336, 22.608], [5.571, 5.741, 18.929], [2.081, 5.65, 18.909], [3.991, 4.483, 20.602], [3.756, 9.043, 18.503], [7.493, 9.734, 20.597], [1.675, 3.132, 15.948], [3.991, 9.733, 20.6], [4.467, 10.16, 16.944], [2.241, 9.778, 22.557], [2.242, 0.648, 21.084], [0.494, 7.011, 20.794], [9.243, 0.648, 21.082], [5.743, 2.087, 22.608], [5.742, 4.529, 22.559], [7.182, 5.478, 16.738], [9.659, 5.552, 18.836], [7.493, 3.232, 22.184], [3.993, 1.761, 20.794], [5.26, 3.249, 17.529], [3.993, 7.01, 20.797], [7.491, 4.484, 20.6], [2.24, 4.528, 22.56], [9.268, 1.268, 16.822], [9.243, 5.897, 21.084], [6.005, 6.997, 17.456], [2.533, 0.261, 18.827], [10.112, 9.778, 16.892], [1.988, 6.679, 16.857], [3.931, 1.564, 17.89], [9.243, 4.526, 22.557], [2.767, 3.001, 18.55], [9.04, 8.733, 15.678], [5.744, 9.778, 22.556], [9.217, 5.231, 16.963], [6.546, 3.586, 15.956], [3.993, 3.232, 22.184], [3.762, 4.901, 15.114], [5.221, 4.876, 14.731], [8.301, 0.083, 13.689], [0.666, 9.858, 18.552], [4.035, 7.347, 17.162], [2.232, 9.706, 13.727], [6.472, 8.369, 13.715], [7.262, 0.521, 16.851], [0.728, 4.883, 16.698], [0.616, 5.019, 19.119], [7.372, 9.529, 14.487], [6.532, 8.468, 12.223], [0.187, 2.744, 12.876], [7.557, 3.197, 12.751], [6.039, 1.957, 14.981], [0.53, 0.498, 13.953]]}, "structure_after_r2SCAN": {"cell_angstrom": [10.5, 10.5, 28.0], "elements": "O O O O O Si O Si O O O O Si O Si O Si O Si O O O O Si O Si Si Si O Si O O O Si O Si Si O Si Si O O Si O O Si O Si O O O O O O O Si Si O O O O Si O O O O O O Si O O Si O O O O Hf O Hf Hf Hf Hf O O O O O O O Hf O O O O O O Hf O Hf Hf O O O O O O Hf O O O O Hf O Hf O O O Hf O Hf O O O O Hf O O O O O Hf Hf Hf O O Hf Hf O O Hf O Hf Hf Hf Be O Be Mg O O Be O O Be O O Be Be O Mg", "tags": "1110100010101001100111111110100100011111110100100011001110100000010000101121112222212122212111212212111121221121212122222211221222121111121121121111111111111111", "positions_angstrom": [[4.458, 1.632, 10.536], [2.507, 7.798, 10.066], [6.003, 5.496, 12.082], [7.817, 4.798, 8.157], [0.982, 4.072, 12.117], [1.522, 1.25, 6.406], [5.402, 3.393, 7.9], [4.64, 0.647, 6.537], [3.956, 8.954, 11.876], [2.52, 8.545, 5.586], [4.733, 4.768, 9.869], [1.077, 5.396, 6.887], [4.522, 0.35, 9.583], [9.558, 6.74, 8.118], [8.636, 4.002, 7.0], [9.468, 1.292, 9.798], [2.089, 6.753, 11.16], [3.071, 0.876, 6.292], [10.462, 2.067, 8.759], [4.865, 9.14, 14.293], [1.222, 7.526, 12.296], [7.306, 6.306, 9.932], [6.257, 2.6, 12.244], [0.445, 4.434, 10.536], [9.011, 2.83, 12.168], [1.321, 8.274, 13.727], [3.841, 9.795, 13.218], [1.106, 8.886, 6.303], [9.475, 5.011, 10.227], [4.436, 5.568, 5.905], [0.708, 10.421, 5.843], [0.773, 3.092, 9.758], [4.964, 9.688, 5.903], [10.241, 6.297, 6.698], [1.336, 2.779, 5.8], [5.396, 8.608, 11.135], [6.383, 5.547, 13.655], [8.423, 0.249, 12.132], [4.769, 2.104, 12.052], [9.372, 1.334, 11.461], [3.067, 5.781, 12.031], [9.204, 0.678, 14.759], [2.011, 4.146, 6.433], [0.372, 1.295, 12.107], [1.316, 8.785, 7.93], [4.153, 4.334, 8.384], [3.582, 3.189, 12.294], [5.995, 3.208, 6.376], [0.04, 7.7, 5.92], [4.352, 5.691, 7.526], [1.376, 5.678, 10.178], [10.398, 8.948, 14.047], [7.597, 3.036, 6.27], [9.241, 5.176, 6.031], [3.029, 10.22, 9.46], [2.58, 4.36, 12.655], [5.81, 5.878, 10.503], [9.753, 3.099, 7.742], [5.03, 7.263, 10.331], [5.626, 4.54, 5.511], [3.855, 8.33, 7.825], [4.02, 8.399, 6.195], [4.667, 7.1, 5.459], [5.421, 1.825, 5.771], [1.115, 1.322, 7.951], [5.634, 9.818, 10.111], [2.792, 3.655, 7.786], [5.012, 0.698, 8.121], [2.661, 8.774, 8.847], [3.067, 4.83, 5.391], [7.483, 4.344, 13.912], [8.626, 5.834, 9.086], [4.379, 0.829, 13.08], [8.474, 3.289, 16.539], [2.225, 2.192, 22.5], [0.538, 1.988, 17.013], [3.892, 4.664, 18.398], [5.684, 8.523, 18.762], [7.475, 8.59, 22.073], [2.223, 6.004, 20.978], [0.474, 8.591, 22.076], [0.475, 3.34, 22.075], [7.475, 7.117, 20.685], [0.742, 2.516, 14.287], [0.474, 9.842, 20.491], [7.536, 8.403, 17.076], [0.475, 1.869, 20.686], [5.726, 7.445, 22.499], [0.475, 4.592, 20.493], [5.803, 0.182, 15.347], [9.222, 9.884, 22.447], [1.931, 7.374, 14.904], [9.01, 0.558, 18.746], [1.844, 8.383, 17.98], [9.224, 2.192, 22.499], [9.801, 7.01, 16.083], [3.975, 8.59, 22.076], [7.474, 1.867, 20.685], [7.174, 9.98, 18.441], [5.724, 6.004, 20.977], [3.247, 5.074, 16.487], [3.269, 1.998, 15.977], [5.63, 0.731, 18.882], [6.723, 6.979, 14.301], [2.224, 7.443, 22.502], [2.527, 4.509, 14.249], [5.724, 0.754, 20.975], [9.224, 7.443, 22.501], [5.55, 5.838, 18.822], [2.052, 5.756, 18.814], [3.972, 4.59, 20.494], [3.737, 9.127, 18.402], [7.474, 9.841, 20.49], [1.672, 3.17, 15.907], [3.972, 9.84, 20.492], [4.48, 10.239, 16.84], [2.222, 9.885, 22.45], [2.224, 0.755, 20.976], [0.475, 7.118, 20.686], [9.224, 0.755, 20.974], [5.724, 2.194, 22.5], [5.724, 4.636, 22.452], [7.184, 5.56, 16.669], [9.642, 5.681, 18.758], [7.474, 3.339, 22.076], [3.975, 1.868, 20.686], [5.257, 3.344, 17.484], [3.974, 7.116, 20.689], [7.472, 4.591, 20.492], [2.221, 4.635, 22.452], [9.251, 1.322, 16.727], [9.225, 6.004, 20.977], [5.973, 7.079, 17.353], [2.541, 0.351, 18.721], [10.081, 9.818, 16.814], [1.939, 6.754, 16.791], [3.947, 1.653, 17.796], [9.224, 4.633, 22.449], [2.759, 3.081, 18.443], [9.028, 8.759, 15.621], [5.725, 9.885, 22.449], [9.208, 5.3, 16.906], [6.549, 3.66, 15.933], [3.974, 3.339, 22.077], [3.741, 4.958, 15.051], [5.21, 4.93, 14.688], [8.311, 0.076, 13.618], [0.672, 9.968, 18.439], [3.992, 7.405, 17.081], [2.248, 9.7, 13.654], [6.46, 8.386, 13.672], [7.268, 0.499, 16.709], [0.697, 4.882, 16.68], [0.591, 5.126, 19.025], [7.363, 9.55, 14.402], [6.547, 8.448, 12.173], [0.187, 2.74, 12.844], [7.564, 3.224, 12.733], [6.066, 2.038, 14.956], [0.545, 0.512, 13.916]]}, "run_times": ["melt and quench of 2 cells with the learned potential PET-MAD, 64 runs (160 atoms): 1,995 to 9,053 s each on 4 vCPUs (AMD EPYC, Intel Xeon).", "r²SCAN relaxation, 128 runs (160 atoms): 138 to 1,126 s each on 16 vCPUs (AMD EPYC, Intel Xeon).", "HSE06 single point, 4 runs (160 atoms): 583 to 738 s each on 16 vCPUs (Intel Xeon)."]}